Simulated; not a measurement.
{"formula": "Ca2Pd6Ge", "space_group": "P-3m1", "property": "orbital make-up of the electronic states", "method": {"name": "r²SCAN, with Löwdin's projections of the states", "program": "our DFT code", "known_error": "In our tests on 61 crystals, our DFT code and VASP agreed within 0.05 eV on a centre and 1 point on a share nine times in ten, but another choice of orbitals often changes a share by 10 to 60% of itself, and typically moves a centre by 0.1 eV, or by 0.3 for an early metal's d and 0.7 for a metal's p."}, "notes": ["Our DFT code projects the states on free atoms' orbitals, made orthogonal by Löwdin's method, and our own script averages over energy, so counts and shares are approximate.", "A shell's centre is the mean energy of the middle 80% of its filled states, over all its element's atoms, and its marks are the means around their 10% and 90% points. Its count includes its share of the bonds, so a formally empty shell has one too.", "Energies are from the Fermi level, and states are counted down to −12 eV, or −17 for Ge 4s and Ge 4p. A shell may have gaps between its marks, so its centre is a mean and needn't be a level. Weight in a distant band can pull a mark far out, and the centre too.", "Densities of states are of both spins, and are converged to about 5%, except beside narrow peaks and in dips. Those at the Fermi level are averaged over about 0.1 eV, so beside a steep edge they take in its tail.", "The rest of the states lies in shells that aren't named, such as most elements' outer s, or in no orbital, as between the atoms. Most metals' empty p shells aren't projected on, so their neighbours' counts and shares take in part of that weight.", "The empty d shell of Ca is projected on for the shares, and not for the counts.", "The d shell of Ca is wide enough to take in part of the neighbours' states, so its weight at the Fermi level can be too high."], "structure": {"cell": {"a": 5.694, "c": 5.738}, "sites": [["Ca", "2d", "1/3", "2/3", 0.1702], ["Pd", "6i", 0.1716, 0.8284, 0.6929], ["Ge", "1a", 0, 0, 0]], "relaxed_in": "r²SCAN", "starting_structure": "a calculated one from the Alexandria database"}, "values": {"filled_shells": {"Pd 4d": {"electrons_per_atom": 9.5, "centre_eV": -2.73, "lower_mark_eV": -4.3, "upper_mark_eV": -1.2}, "Ge 4s": {"electrons_per_atom": 1.5, "centre_eV": -9.36, "lower_mark_eV": -10.1, "upper_mark_eV": -2.1}, "Ge 4p": {"electrons_per_atom": 2.7, "centre_eV": -4.2, "lower_mark_eV": -5.4, "upper_mark_eV": -1.3}}, "states_at_the_fermi_level_per_eV_per_atom": 0.29, "mean_states_per_eV_per_atom_in_ranges_from_the_fermi_level": {"−1.5 to 0 eV": 0.88, "−0.3 to 0 eV": 0.29, "0 to 0.3 eV": 0.3, "0 to 1.5 eV": 0.32}, "shares_at_the_fermi_level_percent": {"Pd 4d": 32, "Ca 3d": 13, "Ge 4p": 13, "Ge 4s": 2, "the rest": 39}, "states_at_the_fermi_level_per_eV_per_atom_of_its_element": {"Ca 3d": 0.17, "Pd 4d": 0.14, "Ge 4s": 0.065, "Ge 4p": 0.34}}, "ground_state": {"method": "r²SCAN", "program": "our DFT code", "energy_above_hull_meV_per_atom": 54, "magnetic_order": "none"}, "notes_on_the_results": {"notes": ["Within 1.5 eV of the Fermi level the density of states, per eV and atom and averaged over about 0.1 eV, is highest (1.72) at −1.35 eV. Within 1.5 eV of the Fermi level it is lowest (0.12) at +1.35 eV.", "The remaining notes are on the crystal's structure and ground state.", "The crystal lies 54 meV per atom above another structure of this formula, one built by analogy with a form of Ca₂Pd₆Si, in space group R-3m."]}, "run_times": {"this_property": ["Our DFT code, r²SCAN single point with density of states, 2 runs (9 atoms, 294 k-points, 2,028-point k-mesh for the density of states): 9 to 15 s each on 16 vCPUs.", "Of these, the runs added for the analysis of the shells (methods run: r²SCAN) used 2.4 vCPU-minutes.", "Of these, the runs added for the analysis of the Fermi level (methods run: r²SCAN) used 4.0 vCPU-minutes.", "A calculation may also rest on runs that weren't added for it."]}}